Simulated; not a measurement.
{"formula": "RbK3Os2O6", "space_group": "P-3", "property": "refractive index and optical absorption", "method": {"name": "r²SCAN by independent particles, moved to HSE06's gap, without excitons, local fields, phonons or spin–orbit coupling", "program": "dft", "known_error": "We have no test on magnets, and in our tests on 54 other crystals with direct gaps over 1.2 eV, it missed the refractive index measured below the gap by 3% on average."}, "notes": ["In a magnet one shift for all transitions is crude, and those within an ion's own shell, which colour many such crystals, are missing. If p, d or f levels of Os form a band edge, spin–orbit coupling mixes them, which can brighten a weak or forbidden transition, though not one that parity forbids.", "Spin–orbit coupling, which is left out, may change the gap and this spectrum.", "The onsets share the error of HSE06's gap. In our one test on a magnet of a 4d or 5d metal HSE06's gap was about 2 eV wider than the measured one, and in 44 magnetic insulators of 3d metals it missed by 0.7 eV on average.", "The remaining notes are on the crystal's structure and ground state.", "With spin–orbit coupling a gap in r²SCAN is usually too narrow, so it needn't be nearer the real one than the gap without.", "The magnetic orders were compared without spin–orbit coupling, which is strong on Os, and can change which is lowest.", "r²SCAN can choose the wrong magnetic order, or give one to a crystal that really has none."], "caution": "The crystal's structure or ground state is in some doubt; see the notes after the results.", "values": {"refractive_index_at_long_wavelengths": 1.73, "electronic_permittivity": 2.99, "refractive_index_at_589_nm": 1.77, "refractive_index_at_589_nm_by_polarisation": {"across c": 1.8, "along c": 1.7}, "birefringence_at_long_wavelengths": 0.103, "birefringence_at_589_nm": 0.104, "abbe_number": 27, "onset_of_direct_absorption_at_1_per_μm_eV": 3.24, "onset_above_band_gap_eV": 0.02, "onset_of_direct_absorption_at_10_per_μm_eV": 3.27, "direct_absorption_at_589_nm_per_μm": 0, "efficiency_of_an_ideal_solar_cell_0.5_μm_thick_by_direct_absorption_percent": 0.7}, "structure": {"cell": {"a": 6.469, "c": 7.372}, "sites": [["Rb", "1a", 0, 0, 0], ["K", "1b", 0, 0, 0.5], ["K", "2d", "1/3", "2/3", 0.2537], ["Os", "2d", "1/3", "2/3", 0.7405], ["O", "6g", 0.0968, 0.3645, 0.7383]], "relaxed_in": "r²SCAN", "starting_structure": "a calculated one, made by putting other elements into a structure from the Materials Project or the Crystallography Open Database and relaxing it with the learned potential PET-OMat"}, "ground_state": {"method": "r²SCAN", "program": "dft", "energy_above_hull_meV_per_atom": 49, "magnetic_order": "antiferromagnetic"}, "notes_on_the_results": {"notes": ["Every transition is moved up by 1.31 eV, which makes the least direct gap 3.24 eV, as in HSE06. That is also its band gap, to within 0.02 eV.", "The transition across r²SCAN's least direct gap, at L, is forbidden or nearly so: its Kane energy 2|p|²/m is under 0.01 eV. The first transition at that point whose mean Kane energy is 1 eV or more lies 3.06 eV higher. But absorption is strong just above that gap, so the transition across the least direct gap doesn't describe the edge.", "Up to 10 eV, the mean ε₂, smoothed by 0.1 eV, has peaks of 0.35 at 5.0 eV, 5.9 at 6.4 eV, 8.1 at 7.6 eV and 7.3 at 8.0 eV.", "The remaining notes are on the crystal's structure and ground state.", "Without a U, the gap in r²SCAN of a compound with moments on an open d shell can be several times too narrow."]}, "run_times": {"this_property": ["HSE06 single point with band energies (12 atoms, 36 k-points, bands at 2 k-points, spin-polarised): 31 s on 16 vCPUs (AMD EPYC).", "r²SCAN single point with independent-particle optics (12 atoms, 144 k-points, 113 bands, k·p interpolation between the k-points, spin-polarised): 23 s on 16 vCPUs (AMD EPYC).", "r²SCAN single point with independent-particle optics (12 atoms, 144 k-points, 1 k-point for the optics, 31 empty bands, spin-polarised): 34 s on 16 vCPUs (Intel Xeon).", "Together these used 23 vCPU-minutes."]}}